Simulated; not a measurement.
{"formula": "W5P4", "space_group": "I4/m", "property": "relaxed structure and formation energy", "method": {"name": "r²SCAN", "program": "our DFT code", "known_error": "On compounds other than oxides and halides in our tests, it missed measured formation enthalpies by 0.06 eV per atom and volumes by 1.6% on average. Its competing phases and elements may have used any of our builds. Put on one zero, their energies agreed within 0.13 meV per atom in nine of ten, but about one magnetic run in fifty ended in another state."}, "notes": ["A learned potential took the relaxation's first steps, and DFT finished it. No distortion of lower symmetry was looked for, except any that an order of spins or orbitals brings, so the crystal may be unstable against one.", "The values with spin–orbit coupling rest on a further run, with no atom moved. All the others leave it out. In our tests on six compounds, our DFT code and VASP differed by 0.01 eV per atom on average in the coupling's effect on the formation energy.", "The hull is built from a list of measured and predicted phases of these elements, in the same method. Most of those were relaxed by a learned potential and then loosely by DFT, which in a few left the potential's cell as it was.", "In our tests the cohesive energies of 22 transition metals missed by 0.4 eV per atom on average, and a compound carries its elements' errors in proportion.", "The states at the Fermi level are averaged over about 0.1 eV.", "A label such as W1 counts that element's sites, in the structure's order.", "The formation energy is relative to bcc W and black P (measured enthalpies usually start from red P or else from white P, which lies higher).", "Our list of phases has no other structure of this formula, so none was compared."], "values": {"formation_energy_eV_per_atom": -0.359, "energy_above_hull_meV_per_atom": 20, "cohesive_energy_eV_per_atom": 6.29, "band_gap_eV": 0.0, "states_at_fermi_level_per_eV_per_atom": 0.31, "unenhanced_sommerfeld_coefficient_mJ_per_K2_per_mol_of_atoms": 0.73, "density_g_per_cm3": 12.28, "volume_Å3_per_atom": 15.67, "magnetic_order": "none", "formation_energy_with_spin_orbit_eV_per_atom": -0.332, "band_gap_with_spin_orbit_eV": 0.0, "states_at_fermi_level_with_spin_orbit_per_eV_per_atom": 0.32, "dimensions_of_bonding": 3, "is_polar": false, "nearest_neighbours_Å": {"W–P": 2.39}, "neighbours": {"W1": "4 P at 2.70 Å and 10 W (8 at 2.76 and 2 at 3.21 Å)", "W2": "5 P (1 at 2.39, 2 at 2.42 and 2 at 2.62 Å) and 8 W at 2.76 to 3.21 Å", "P": "6 W at 2.39 to 2.70 Å"}, "lowest_mixture_of_other_formulas": [{"formula": "WP", "space_group": "P-6m2", "share_of_atoms": 0.889, "formation_energy_eV_per_atom": -0.426, "structure_is_by_analogy": true}, {"formula": "W", "share_of_atoms": 0.111}], "energy_above_that_mixture_meV_per_atom": 20}, "structure": {"cell": {"a": 9.373, "c": 3.21}, "sites": [["W", "2a", 0, 0, 0], ["W", "8h", 0.293, 0.3793, 0], ["P", "8h", 0.057, 0.2822, 0]], "relaxed_in": "r²SCAN", "before_relaxation": {"source": "a guess, made by putting other elements into a known structure and scaling its cell", "space_group": "I4/m", "cell": {"a": 9.383, "c": 3.21}, "sites": [["W", "2a", 0, 0, 0], ["W", "8h", 0.2985, 0.3794, 0], ["P", "8h", 0.0574, 0.2847, 0]]}}, "notes_on_the_results": {"notes": ["Through its 4 P, W1 shares edges with 8 W, and corners with 4 W (W–P–W 124°). Through its 5 P, W2 shares edges with 8 W, and corners with 9 W (W–P–W 124 to 138°).", "No lower state came from starting with parallel spins."]}, "run_times": {"relaxation_and_ground_state": ["The learned potential PET-MAD, first guess at the structure, which DFT may not use (9 atoms): 12 s on 4 vCPUs (AMD EPYC).", "Our DFT code, r²SCAN single point, 5 runs (9 atoms): from 7 s (324 k-points, light settings) to 14 s (324 k-points, spin-polarised, light settings) on 4 vCPUs (AMD EPYC), summing to 55 s.", "Our DFT code, r²SCAN relaxation (9 atoms, 324 k-points, 6 steps): 9 s on 16 vCPUs (AMD EPYC).", "Our DFT code, r²SCAN single point with band energies (9 atoms, 324 k-points, bands at 201 k-points): 11 s on 16 vCPUs (AMD EPYC).", "Our DFT code, r²SCAN single point with density of states (9 atoms, 135 k-points, 1,080-point k-mesh for the density of states): 9 s on 16 vCPUs (AMD EPYC).", "Our DFT code, r²SCAN+SOC single point with density of states (9 atoms, 135 k-points, 1,080-point k-mesh for the density of states): 18 s on 16 vCPUs (AMD EPYC).", "Together these used 17 vCPU-minutes."]}}